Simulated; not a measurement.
{"formula": "La4NiO8", "space_group": "Cmmm", "property": "refractive index and optical absorption", "method": {"name": "r²SCAN+U by independent particles, moved to HSE06's gap, without excitons, local fields, phonons or spin–orbit coupling", "program": "dft"}, "notes": ["The onsets share the error of HSE06's gap. In our tests on eight compounds of Cr, Fe, Co or Ni without moments, HSE06's gap was always wider than the measured one, by 0.5 to 2.3 eV, about as much as it lay above plain r²SCAN's.", "Coordinates of k are in the reciprocal axes of the conventional cell.", "The remaining notes are on the crystal's structure and ground state.", "In a compound of low-spin Fe, Co or Ni without moments, the gap in r²SCAN+U can be too wide as well as too narrow."], "caution": "Some of these results are doubtful; see the notes after them.", "values": {"refractive_index_at_long_wavelengths": 2.32, "electronic_permittivity": 5.37, "refractive_index_at_589_nm": 2.52, "refractive_index_at_589_nm_by_polarisation": {"along a": 2.45, "along b": 2.68, "along c": 2.42}, "birefringence_at_long_wavelengths": 0.168, "birefringence_at_589_nm": 0.261, "abbe_number": null, "onset_of_direct_absorption_at_1_per_μm_eV": 2.35, "onset_above_band_gap_eV": 0.17, "onset_of_direct_absorption_at_10_per_μm_eV": 2.76, "direct_absorption_at_589_nm_per_μm": 0, "efficiency_of_an_ideal_solar_cell_0.5_μm_thick_by_direct_absorption_percent": 14.8}, "structure": {"cell": {"a": 5.307, "b": 12.716, "c": 5.315}, "sites": [["La", "4i", 0, 0.3674, 0], ["La", "4j", 0, 0.1336, 0.5], ["Ni", "2a", 0, 0, 0], ["O", "4i", 0, 0.157, 0], ["O", "4j", 0, 0.3123, 0.5], ["O", "8o", 0.2484, 0, 0.2373]], "relaxed_in": "r²SCAN+U (U = 2.4 eV on Ni)", "starting_structure": "a calculated one from the Alexandria database"}, "ground_state": {"method": "r²SCAN+U", "program": "dft", "energy_above_hull_meV_per_atom": 81, "magnetic_order": "none"}, "notes_on_the_results": {"notes": ["The shift to HSE06's gap, of 1.12 eV, is probably set by d or f levels. It would then be false for the other transitions, and this spectrum far from the real one.", "Every transition is moved up by 1.12 eV, which makes the least direct gap 2.23 eV, as in HSE06. The band gap in HSE06 is 2.18 eV, and without phonons nothing is absorbed between the two.", "The transition across r²SCAN+U's least direct gap, at the zone-boundary point k = (0, 0, 0.5), is forbidden or nearly so: its Kane energy 2|p|²/m is under 0.01 eV. No transition at that point up to 3.0 eV higher has a mean Kane energy of 1 eV.", "Some polarisation reaches 1 per μm at 2.29 eV, and at 2.44 eV all of them do, a spread of 0.15 eV. By axis, it is first reached at 2.44 eV along a, 2.29 eV along b and 2.42 eV along c.", "Up to 9 eV, the mean ε₂, smoothed, has peaks of 3.3 at 3.0 eV, 2.4 at 3.8 eV, 3.8 at 4.4 eV and 4.9 at 6.2 eV.", "The mean index rises by 0.1181 from 656 to 486 nm, for an Abbe number of 12.9, which doesn't count, since the crystal absorbs at or near those wavelengths.", "Sunlight (AM1.5G) offers 10.9 mA/cm² above the band gap of 2.18 eV, of which a film 500 nm thick on a mirror, with no reflection at its front, absorbs 8.5. With only the radiative loss of a perfect absorber with that gap, a film's efficiency would be 14.8%. That is as uncertain as the absorption near the edge.", "The shift exceeds the gap that it corrects, so the strength of the absorption near the edge is uncertain. r²SCAN+U misplaces the f levels of La, so the transitions from or to them are unreliable.", "If this gap lies between the filled and the empty d levels of Ni, HSE06 may overstate it, since in pyrite it sets such levels over 1 eV farther apart than GW does (Zhang and Jiang, 2021, Front. Chem. 9, 747972). The onsets would then be too high, and the index too low."], "on_the_method": {"known_error": "In our test on pyrite, in which so large a shift was set by d levels, this method put the edge of absorption over 1 eV too high."}}, "run_times": {"this_property": ["HSE06 single point with band energies (13 atoms, 90 k-points, bands at 3 k-points): 22 s on 16 vCPUs (AMD EPYC).", "r²SCAN+U single point with independent-particle optics, 2 runs (13 atoms, 200 k-points): 26 s (1 k-point for the optics, 71 empty bands) and 7.8 min (93 empty bands) on 4 vCPUs (AMD EPYC).", "Together these used 39 vCPU-minutes."]}}